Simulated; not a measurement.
{"formula": "K2ZnCl4", "space_group": "Pna2_1", "property": "band gap under pressure", "method": {"name": "r²SCAN+rVV10, from cells of slightly less and more volume with the shape and atoms relaxed, at 0 K", "program": "dft", "known_error": "In our tests of r²SCAN on nine mostly stiff crystals without moments, the gap's dE/d ln V was on average 1.0 eV from the measured one and its dE/dP 7 meV per GPa, though a soft crystal's error per GPa can be many times that."}, "notes": ["The remaining notes are on the crystal's structure and ground state.", "The gap of a halide in r²SCAN+rVV10 is typically 25 to 35% too narrow, by our tests."], "caution": "Some of these results are doubtful; see the notes after them.", "values": {"gap_slope_with_pressure_meV_per_GPa": 32.6, "gap_slope_with_log_volume_eV": -0.55, "least_direct_gap_slope_with_log_volume_eV": -0.55, "hydrostatic_bulk_modulus_GPa": 16.8}, "structure": {"cell": {"a": 8.83, "b": 12.405, "c": 7.012}, "sites": [["K", "4a", 0.0192, 0.1787, 0], ["K", "4a", 0.1156, 0.4304, 0.4989], ["Zn", "4a", 0.2162, 0.0746, 0.4978], ["Cl", "4a", 0.0362, 0.9205, 0.9932], ["Cl", "4a", 0.1766, 0.6534, 0.7417], ["Cl", "4a", 0.1861, 0.4051, 0.9982], ["Cl", "4a", 0.1785, 0.6542, 0.2541]], "relaxed_in": "r²SCAN+rVV10", "starting_structure": "a calculated one from the Materials Project"}, "ground_state": {"method": "r²SCAN+rVV10", "program": "dft", "energy_above_hull_meV_per_atom": 8, "band_gap_eV": 5.13, "magnetic_order": "none"}, "notes_on_the_results": {"notes": ["With 2% less and more volume (steps of 0.02 in ln V), and the shape and atoms relaxed, the pressure changes by +0.36 and −0.31 GPa, which is a bulk modulus of 16.8 GPa. Each 1% of volume changes a by 0.17%, b by 0.46% and c by 0.36%.", "The r²SCAN+rVV10 gap changes by +11 meV when squeezed and by −11 meV when stretched, so dE/d ln V is −0.55 eV and dE/dP is 32.6 meV per GPa.", "The gap stays direct, so the least direct gap has nearly the same slope.", "A small strain leads to a lower energy, so the structure may be unstable, and these results are for it with its symmetry kept.", "A slope of under 1 eV in the volume is within the method's error, so even its sign is unsure.", "The remaining notes are on the crystal's structure and ground state.", "The crystal's structure is within 0.1 Å of space group Pnma.", "The crystal lies 8 meV per atom above another structure of this formula, in space group Pna2_1."]}, "run_times": {"this_property": ["r²SCAN+rVV10 relaxation in a fixed cell, 8 runs (28 atoms, 48 k-points): from 19 s (1 step) to 1.9 min (7 steps) on 16 vCPUs, summing to 7.5 min.", "r²SCAN+rVV10 single point with band energies, 3 runs (28 atoms, 18 k-points): from 15 s (bands at 19 k-points) to 22 s (bands at 33 k-points) on 16 vCPUs (AMD EPYC), summing to 52 s.", "Together these used 2.2 vCPU-hours."]}}